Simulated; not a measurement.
{"material": "I4₁/amd YSi₂(001) on P-6m2 WC(10-10)", "family": "joints between two conductors", "design": {"substrate": "WC", "film": "YSi2", "fit": 1}, "method": "One abrupt interface between two stoichiometric slabs in vacuum, at 0 K, with the film strained to the substrate. Each crystal was relaxed beforehand in r²SCAN+rVV10 in VASP. The learned potential PET-MAD ranked its faces and endings, and with D3 chose the arrangement, and but for a ferromagnet set the film's thinning and inner displacements and each slab's far face, which DFT holds as they are. r²SCAN+rVV10 in our DFT code (PAW, 480 eV, dipole correction) relaxed up to 6 Å on each side of the interface, and the same atoms of each slab alone, for up to three pairs of endings. The values are those of the pair with the highest work of separation less what its two cuts cost in the potential.", "check_against_measurements": {"summary": "The works were compared with published values for 30 pairs. The 6 pairs of solid elements, whose values rest on estimated surface energies, were 0.27 J/m² off (root mean square), but the 24 of a metal on a carbide, nitride or boride, mostly measured as liquid drops and then raised by 28% (the median by which the solid metals' calculated surface energies exceed their liquids' measured surface tensions), were 1.3 J/m² too high on average, and their differences hardly beat predicting none (1.15 against 1.26 J/m²). The work functions of 41 faces, nearly all of elements, were 0.31 eV off, and 0.11 eV too low on average. Works between other compounds, and the distance, are unchecked. About a fifth of the library was added after this comparison: most of its magnets, ordered alloys and semimetals, every crystal of over 24 atoms, and those with Pr, Nd or a noble gas.", "properties": {"work of separation": {"bar": "missed, with an error in a change of 1.18 J/m², against a bar of 0.45 and 1.44 for predicting no change", "least_change_taken_as_resolved": "1.45 J/m²"}, "contact potential": {"bar": "missed, with an error in a change of 0.41 eV, against a bar of 0.30 and 0.82 for predicting no change", "least_change_taken_as_resolved": "0.45 eV"}}}, "warnings": ["Nothing tests whether the two crystals would react, or whether this interface could be grown. Other faces, endings or oxygen contents can give very different values."], "substrate": {"formula": "WC", "space_group": "P-6m2", "lattice_lengths_A": [2.905, 2.905, 2.833], "face": "(10-10)", "cells_in_the_ending": 1, "outer_planes_before_relaxing": "C, W at 0.8 Å, C at 2.5 Å", "bare_work_function_eV": 5.49}, "film": {"formula": "YSi2", "space_group": "I4_1/amd", "lattice_lengths_A": [3.953, 3.953, 14.593], "face": "(001)", "cells_in_the_ending": 1, "outer_planes_before_relaxing": "Si, Y at 1.2 Å, Si at 2.4 Å", "bare_work_function_eV": 4.6}, "fit": "1 cell of YSi₂(001) on 2 of WC(10-10), with [100] along [1-213], in 16.5 Å² and 32 atoms; the film is strained by +3.9% and +1.4% in the plane and −4.0% along its normal", "values": {"work_of_separation_J_per_m2": 3.6, "shortest_distance_across_A": 1.9, "contact_potential_eV": -0.9}, "standard_errors": {}, "definitions": {"work_of_separation_J_per_m2": "The energy to part the interface into two relaxed slabs, with the film still strained.", "shortest_distance_across_A": "The shortest distance between an atom of the substrate and one of the film.", "contact_potential_eV": "The film's work function less the substrate's, on the bare faces that join."}, "search": ["the learned potential PET-MAD, with D3's dispersion, relaxed 32 placings, and has a work of separation of 3.34 J/m² for this one", "WC ends, before relaxing and in one cell of its face, in C, W at 0.8 Å, C at 2.5 Å", "YSi₂ ends, before relaxing and in one cell of its face, in Si, Y at 1.2 Å, Si at 2.4 Å"], "other_endings": [], "bonding": "shortest distance across 1.90 Å (Si–C, the film's atom first); contacts within 1.17 times their covalent radii and 0.7 Å of both atoms' shortest: Si–C 12.2 per nm² at 1.90 Å, Si–W 12.2 per nm² at 2.54 Å", "structure": {"cell_A": [[2.833, 2.905, 0.0], [-2.833, 2.905, 0.0], [0.0, 0.0, 38.4]], "symbols": "W C W C W C W C W C W C W C W C W C W C Si Y Si Si Y Si Si Y Si Si Y Si", "substrate_atoms": 20, "positions_from_the_learned_potential_A": [[2.83, 2.9, 6.86], [1.41, 1.45, 7.59], [-0.0, 1.45, 9.29], [-1.42, 2.9, 10.15], [-0.0, 0.0, 11.82], [1.42, 1.45, 12.66], [0.0, 1.45, 14.34], [-1.42, 2.91, 15.18], [0.0, 0.02, 16.86], [1.41, 1.46, 17.68], [-0.0, 2.9, 6.86], [1.41, 4.36, 7.59], [-0.0, 4.36, 9.29], [1.41, 2.9, 10.15], [0.0, 2.9, 11.82], [-1.42, 1.45, 12.66], [0.0, 4.36, 14.34], [1.42, 2.91, 15.18], [0.0, 2.89, 16.86], [-1.41, 1.45, 17.68], [1.44, 2.92, 31.54], [-1.39, 2.92, 30.48], [1.43, 2.92, 29.27], [0.02, 1.47, 28.07], [0.02, 4.37, 26.9], [0.02, 1.47, 25.79], [-1.4, 2.91, 24.63], [1.43, 2.92, 23.48], [-1.39, 2.91, 22.32], [0.0, 4.38, 21.2], [0.01, 1.46, 19.93], [0.0, 4.36, 18.95]], "relaxed_positions_A": [[2.83, 2.9, 6.86], [1.41, 1.45, 7.59], [-0.0, 1.45, 9.29], [-1.42, 2.9, 10.15], [0.0, 0.0, 11.82], [1.42, 1.45, 12.66], [0.0, 1.45, 14.33], [-1.42, 2.91, 15.17], [-0.0, 0.02, 16.84], [1.4, 1.46, 17.67], [-0.0, 2.9, 6.86], [1.41, 4.36, 7.59], [-0.0, 4.36, 9.29], [1.41, 2.9, 10.15], [0.0, 2.9, 11.82], [-1.42, 1.45, 12.66], [0.0, 4.36, 14.33], [1.42, 2.91, 15.17], [0.0, 2.89, 16.84], [-1.4, 1.45, 17.67], [1.43, 2.91, 31.48], [-1.4, 2.92, 30.41], [1.43, 2.92, 29.2], [0.02, 1.47, 28.01], [0.01, 4.37, 26.84], [0.02, 1.47, 25.73], [-1.41, 2.91, 24.57], [1.43, 2.91, 23.39], [-1.41, 2.91, 22.28], [0.0, 4.37, 21.16], [0.0, 1.46, 19.94], [0.0, 4.36, 18.91]], "largest_force_eV_per_A": 0.036}, "run_times": ["structure search with the learned potential PET-MAD and D3 (32 atoms): 72 s on 16 vCPUs (AMD EPYC).", "r²SCAN+rVV10 relaxation of a slab in our DFT code, 3 runs (12 to 32 atoms): 27 to 52 s each on 16 vCPUs (AMD EPYC, Intel Xeon).", "r²SCAN+rVV10 single point of a slab in our DFT code, 3 runs (12 to 32 atoms): 10 to 23 s each on 16 vCPUs (AMD EPYC, Intel Xeon)."]}